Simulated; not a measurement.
{"formula": "Hf3B3C", "space_group": "Cmcm", "property": "Bader charges", "method": {"name": "r²SCAN, with Bader's analysis of the density", "program": "our DFT code", "known_error": "In our tests on over 100 crystals, our DFT code's and VASP's mean charges of an element differed by 0.01 e in the median, and by about 0.3 e at most, in perchlorates, where our DFT code's match a calculation with all the electrons."}, "notes": ["Sites are numbered by element in the order of the structure's list, and are given only where an element's atoms differ by 0.05 e or more.", "A Bader charge is not an oxidation state: in a salt it's usually smaller, and in an alloy it also counts how the atoms share the space.", "Our own script averages the atoms' charges, and gives any maximum of the density on a bond between two like atoms of a non-metal or metalloid to those atoms.", "Electrons between the atoms, as in an electride, count as an atom's unless the density has a maximum there.", "The values leave out spin–orbit coupling."], "structure": {"cell": {"a": 3.414, "b": 29.718, "c": 3.191}, "sites": [["Hf", "4c", 0, 0.046, 0.25], ["Hf", "4c", 0, 0.7131, 0.25], ["Hf", "4c", 0, 0.8632, 0.25], ["B", "4c", 0, 0.4233, 0.25], ["B", "4c", 0, 0.4846, 0.25], ["B", "4c", 0, 0.6082, 0.25], ["C", "4c", 0, 0.7887, 0.25]], "relaxed_in": "r²SCAN", "starting_structure": "a calculated one from the Open Quantum Materials Database"}, "values": {"mean_charges_e": {"Hf": 1.75, "B": -1.02, "C": -2.2}, "charges_of_unlike_sites_e": {"Hf1": 1.72, "Hf2": 1.91, "Hf3": 1.62, "B1": -0.9, "B2": -0.86, "B3": -1.28}, "mean_basin_volumes_Å3": {"Hf": 12.1, "B": 10.2, "C": 14.1}}, "ground_state": {"method": "r²SCAN", "program": "our DFT code", "energy_above_hull_meV_per_atom": 38, "magnetic_order": "none"}, "run_times": {"this_property": ["Our DFT code, r²SCAN single point with Bader charges (14 atoms, 576 k-points): 20 s on 16 vCPUs (AMD EPYC)."]}}